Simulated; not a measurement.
{"formula": "K3LaTh2Te6", "space_group": "C2/m", "property": "orbital make-up of the electronic states", "method": {"name": "r²SCAN+rVV10, with Löwdin's projections of the states", "program": "our DFT code", "known_error": "In our tests on 61 crystals, our DFT code and VASP agreed within 0.05 eV on a centre and 1 point on a share nine times in ten, but another choice of orbitals often changes a share by 10 to 60% of itself, and typically moves a centre by 0.1 eV, or by 0.3 for an early metal's d and 0.7 for a metal's p."}, "notes": ["Our DFT code projects the states on free atoms' orbitals, made orthogonal by Löwdin's method, and our own script averages over energy, so counts and shares are approximate.", "A shell's centre is the mean energy of the middle 80% of its filled states, over all its element's atoms, and its marks are the means around their 10% and 90% points. Its count includes its share of the bonds, so a formally empty shell has one too.", "Energies are from the Fermi level, and states are counted down to −12 eV, or −17 for K 3p, La 5d, Th 6d, Te 5s and Te 5p. A shell may have gaps between its marks, so its centre is a mean and needn't be a level. Weight in a distant band can pull a mark far out, and the centre too.", "Densities of states are of both spins, and are converged to about 5%, except beside narrow peaks and in dips. Those at the Fermi level are averaged over about 0.1 eV, so beside a steep edge they take in its tail.", "The empty d shell of K isn't projected on, though those of Ca, Sr and Ba are. So the other atoms' figures take in part of that weight, and can read up to about a fifth higher than they would beside one of those three.", "The rest of the states lies in shells that aren't named, such as most elements' outer s, or in no orbital, as between the atoms. Most metals' empty p shells aren't projected on, so their neighbours' counts and shares take in part of that weight.", "The d shells of La and Th are wide enough to take in part of the neighbours' states, so their weight in the filled states and at the Fermi level can be too high.", "The f shell of La is empty in the free atom, so its count is mixed in from other states, and its weight in the filled states and at the Fermi level depends much on the projection.", "The f shell of Th is empty in the free atom, so its count is mixed in from other states, and its weight in the filled states and at the Fermi level depends much on the projection.", "These states are calculated without spin–orbit coupling, which would split Te 5p, Th 5f and Th 6d."], "values": {"filled_shells": {"K 3p": {"electrons_per_atom": 6.0, "centre_eV": -15.43, "lower_mark_eV": -15.5, "upper_mark_eV": -15.4}, "La 5d": {"electrons_per_atom": 2.0, "centre_eV": null, "lower_mark_eV": null, "upper_mark_eV": -0.2}, "La 4f": {"electrons_per_atom": 0.2, "centre_eV": -2.83, "lower_mark_eV": -5.0, "upper_mark_eV": -0.8}, "Th 6d": {"electrons_per_atom": 2.6, "centre_eV": null, "lower_mark_eV": null, "upper_mark_eV": -0.2}, "Th 5f": {"electrons_per_atom": 0.5, "centre_eV": -2.75, "lower_mark_eV": -4.9, "upper_mark_eV": -0.6}, "Te 5s": {"electrons_per_atom": 1.7, "centre_eV": -11.84, "lower_mark_eV": -12.1, "upper_mark_eV": -11.4}, "Te 5p": {"electrons_per_atom": 4.6, "centre_eV": -3.47, "lower_mark_eV": -4.5, "upper_mark_eV": -2.7}}, "states_at_the_fermi_level_per_eV_per_atom": 0.59, "mean_states_per_eV_per_atom_in_ranges_from_the_fermi_level": {"−1.5 to 0 eV": 0.11, "−0.3 to 0 eV": 0.45, "0 to 0.3 eV": 0.75, "0 to 1.5 eV": 2.25}, "shares_at_the_fermi_level_percent": {"Th 6d": 45, "La 5d": 21, "Th 5f": 14, "Te 5p": 9, "La 4f": 2, "the rest": 9}, "states_at_the_fermi_level_per_eV_per_atom_of_its_element": {"La 5d": 1.45, "La 4f": 0.14, "Th 6d": 1.57, "Th 5f": 0.5, "Te 5s": 0.004, "Te 5p": 0.1}}, "structure": {"cell": {"a": 7.834, "b": 13.576, "c": 8.648, "beta": 107.59}, "sites": [["K", "2a", 0, 0, 0], ["K", "4g", 0, 0.3362, 0], ["La", "2d", 0, 0.5, 0.5], ["Th", "4h", 0, 0.1672, 0.5], ["Te", "4i", 0.2333, 0, 0.723], ["Te", "8j", 0.2453, 0.3297, 0.7244]], "relaxed_in": "r²SCAN+rVV10", "starting_structure": "a calculated one from the Alexandria database"}, "ground_state": {"method": "r²SCAN+rVV10", "program": "our DFT code", "energy_above_hull_meV_per_atom": 34, "magnetic_order": "none"}, "notes_on_the_results": {"notes": ["Part of La 5d lies far down, among the s bands, which pull its lower mark down to −9.0 eV, and can pull its centre too, which comes out at −3.29 eV, so neither is given as a value.", "Part of Th 6d lies far down, among the s bands, which pull its lower mark down to −9.4 eV, and can pull its centre too, which comes out at −3.64 eV, so neither is given as a value.", "Within 1.5 eV of the Fermi level the density of states, per eV and atom and averaged over about 0.1 eV, is highest (5.40) at +1.20 eV. It stays above half of that from +0.98 to +1.43 eV. Unaveraged, it is under 0.002, as in a gap or a very light band, from about −2.23 to −0.53 eV."]}, "run_times": {"this_property": ["Our DFT code, r²SCAN+rVV10 single point with density of states (12 atoms, 180 k-points, 800-point k-mesh for the density of states): 96 s on 16 vCPUs (Intel Xeon)."]}}